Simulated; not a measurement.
{"material": "Fe₃Al", "family": "compounds of solder joints and wire bonds", "design": {"compound": "Fe3Al", "pad": "Fe", "solder": "Al"}, "method": "r²SCAN with PAW at 550 eV and 0.25 eV of Methfessel–Paxton smearing, on a k-mesh that stands for a block about 54 Å wide (80 Å for cells of up to eight atoms). The cell and atoms are relaxed within their starting symmetry, from a measured structure or a listed one that a learned potential may have relaxed. The elements and rivals were relaxed beforehand in the same way. Where a crystal has no moments and its bands overlap by under 0.4 eV, its gap is given too, in r²SCAN and HSE06, without spin–orbit coupling.", "check_against_measurements": {"summary": "For plain compounds the change of volume passed its check against diffraction, where differences between two missed by 1.6 percentage points (root mean square, 106 crystals), or 2.1 for those of Fe and Co (19). Differences in the heat missed calorimetry's by 11 kJ for each mole of atoms on 44 crystals, and by 9 on 8 of Fe and Co. Young's modulus was compared with measurements on 15, one of them calculated in another structure, while Fe₃Al, tried later, gave no value. The energy above rivals is unchecked.", "properties": {"change of volume": {"bar": "met", "least_change_taken_as_resolved": "2.2 percentage points"}, "heat of reaction": {"bar": "missed, with an error in a change of 11 kJ for each mole of atoms, against a bar of 8 and 27 for predicting no change", "least_change_taken_as_resolved": "11.1 kJ/mol of atoms"}, "Young's modulus": {"bar": "missed, with an error in a ratio of a factor of 1.33, against a bar of 1.22 and 1.58 for predicting no change", "least_change_taken_as_resolved": "34%"}}}, "no_result": "In r²SCAN at 0 K this ordered structure is unstable against a strain, so it has no modulus. The real compound may still be stable.", "run_times": ["r²SCAN relaxation of the cell, 4 runs (4 atoms): 70 to 198 s each on 4 vCPUs (Intel Xeon).", "r²SCAN relaxation in a strained cell, 2 runs (4 atoms): 177 to 180 s each on 4 vCPUs (Intel Xeon).", "r²SCAN relaxation in a strained cell (4 atoms): 201 s on 16 vCPUs (Intel Xeon)."]}